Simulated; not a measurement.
{"formula": "Ti5Sn2C3", "space_group": "R-3m", "property": "electric field gradients and quadrupole couplings", "method": {"name": "r²SCAN", "program": "dft", "known_error": "In our tests on 74 crystals, 83 quadrupole couplings of various elements lay typically 10% from the measured ones, and within 25% four times in five, though small ones can be far off."}, "notes": ["The gradients are for atoms at rest. Vzz is the tensor's principal value of largest size. A coupling is the size of eQVzz/h, for the isotope's tabulated quadrupole moment Q (Stone, IAEA, INDC(NDS)-0833, 2021). A site's number counts its element's sites in the structure's order.", "Spin–orbit coupling is left out, which can move the gradients at and beside Sn. In our tests it moved some heavy elements' by next to nothing, and Bi's in Bi₂Se₃ by over half."], "caution": "Some of these results are doubtful; see the notes after them.", "structure": {"cell": {"a": 3.149, "c": 48.572}, "sites": [["Ti", "3a", 0, 0, 0], ["Ti", "6c", 0, 0, 0.1895], ["Ti", "6c", 0, 0, 0.2855], ["Sn", "6c", 0, 0, 0.0957], ["C", "3b", 0, 0, 0.5], ["C", "6c", 0, 0, 0.3596]], "relaxed_in": "r²SCAN", "starting_structure": "a calculated one, made by putting other elements into a structure from the Materials Project or the Crystallography Open Database and relaxing it with the learned potential PET-OMat"}, "values": {"sites": {"Ti1": {"Vzz_1e21_V_per_m2": -0.2, "asymmetry": 0.0, "Vzz_axis": "along c", "isotope": "49Ti", "quadrupole_coupling_size_MHz": 1.18, "highest_NQR_line_MHz": 0.253}, "Ti2": {"Vzz_1e21_V_per_m2": 2.52, "asymmetry": 0.0, "Vzz_axis": "along c", "isotope": "49Ti", "quadrupole_coupling_size_MHz": 15.1, "highest_NQR_line_MHz": 3.23}, "Ti3": {"Vzz_1e21_V_per_m2": 2.59, "asymmetry": 0.0, "Vzz_axis": "along c", "isotope": "49Ti", "quadrupole_coupling_size_MHz": 15.5, "highest_NQR_line_MHz": 3.31}, "Sn": {"Vzz_1e21_V_per_m2": -29.3, "asymmetry": 0.0}, "C1": {"Vzz_1e21_V_per_m2": 0.17, "asymmetry": 0.0}, "C2": {"Vzz_1e21_V_per_m2": 0.37, "asymmetry": 0.0}}}, "ground_state": {"method": "r²SCAN", "program": "dft", "energy_above_hull_meV_per_atom": 0, "magnetic_order": "none"}, "notes_on_the_results": {"notes": ["At Sn, C1 and C2, a coarser mesh of k-points may change the gradient by up to a quarter, or by 0.04 × 10²¹ V/m² where it is small."]}, "run_times": {"this_property": ["r²SCAN single point with electric field gradients, 2 runs (10 atoms): 10 s (1,600 k-points) and 19 s (2,704 k-points) on 16 vCPUs."]}}